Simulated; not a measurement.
{"formula": "CaMg6VO8", "space_group": "P4/mmm", "property": "electric field gradients and quadrupole couplings", "method": {"name": "r²SCAN+U (U = 1 eV on V)", "program": "dft", "known_error": "In our tests on 74 crystals, none a known magnet or with a U, 83 quadrupole couplings lay typically 10% from the measured ones, but small ones can be far off, and in four salts with nearly degenerate d orbitals Fe's Mössbauer splittings were mostly 1.6 to 3 times too large."}, "notes": ["The gradients are for atoms at rest. Vzz is the tensor's principal value of largest size. A coupling is the size of eQVzz/h, for the isotope's tabulated quadrupole moment Q (Stone, IAEA, INDC(NDS)-0833, 2021). A site's number counts its element's sites in the structure's order.", "The gradients are those of the magnetic state, whose order, uneven filling of the orbitals or slight distortion can give a site a gradient or an asymmetry that the structure's symmetry forbids. Where it makes a site's atoms differ, the largest is given. An NQR line leaves out the hyperfine field of that order, which would split it.", "The remaining notes are on the crystal's structure and ground state.", "In our tests on oxides, the gap in r²SCAN with a U missed measured ones by 0.5 eV on average, and was about as often too wide as too narrow.", "r²SCAN+U can choose the wrong magnetic order, or give one to a crystal that really has none."], "caution": "The crystal's structure or ground state is in some doubt; see the notes after the results.", "structure": {"cell": {"a": 4.327, "c": 8.589}, "sites": [["Ca", "1a", 0, 0, 0], ["Mg", "1b", 0, 0, 0.5], ["Mg", "1d", 0.5, 0.5, 0.5], ["Mg", "4i", 0, 0.5, 0.2574], ["V", "1c", 0.5, 0.5, 0], ["O", "2e", 0, 0.5, 0.5], ["O", "2f", 0, 0.5, 0], ["O", "2g", 0, 0, 0.2651], ["O", "2h", 0.5, 0.5, 0.2552]], "relaxed_in": "r²SCAN+U (U = 1 eV on V)", "starting_structure": "a calculated one from the Materials Project"}, "values": {"sites": {"Ca": {"Vzz_1e21_V_per_m2": 3.86, "asymmetry": 0.0, "isotope": "43Ca", "quadrupole_coupling_size_MHz": 3.81, "highest_NQR_line_MHz": 0.816}, "Mg1": {"Vzz_1e21_V_per_m2": -2.03, "asymmetry": 0.0, "isotope": "25Mg", "quadrupole_coupling_size_MHz": 9.75, "highest_NQR_line_MHz": 2.93}, "Mg2": {"Vzz_1e21_V_per_m2": -0.49, "asymmetry": 0.0, "isotope": "25Mg", "quadrupole_coupling_size_MHz": 2.34, "highest_NQR_line_MHz": 0.701}, "Mg3": {"Vzz_1e21_V_per_m2": -0.23, "asymmetry": 0.47, "isotope": "25Mg", "quadrupole_coupling_size_MHz": 1.11, "highest_NQR_line_MHz": 0.321}, "V": {"Vzz_1e21_V_per_m2": 0.22, "asymmetry": 0.0, "Vzz_axis": "along c (towards a neighbouring O)", "isotope": "51V", "quadrupole_coupling_size_MHz": 0.28, "highest_NQR_line_MHz": 0.06}, "O1": {"Vzz_1e21_V_per_m2": 0.7, "asymmetry": 0.03, "isotope": "17O", "quadrupole_coupling_size_MHz": 0.436, "highest_NQR_line_MHz": 0.131}, "O2": {"Vzz_1e21_V_per_m2": -6.77, "asymmetry": 0.26, "isotope": "17O", "quadrupole_coupling_size_MHz": 4.19, "highest_NQR_line_MHz": 1.24}, "O3": {"Vzz_1e21_V_per_m2": -2.79, "asymmetry": 0.0, "isotope": "17O", "quadrupole_coupling_size_MHz": 1.73, "highest_NQR_line_MHz": 0.518}, "O4": {"Vzz_1e21_V_per_m2": 0.81, "asymmetry": 0.0, "isotope": "17O", "quadrupole_coupling_size_MHz": 0.5, "highest_NQR_line_MHz": 0.15}}}, "ground_state": {"method": "r²SCAN+U", "program": "dft", "energy_above_hull_meV_per_atom": 77, "magnetic_order": "antiferromagnetic"}, "notes_on_the_results": {"notes": ["By Löwdin's projections, V's d orbitals hold 3.65 electrons, and dxy + dx²−y² − (dxz + dyz)/2 − dz² is −0.01, with z along the axis of Vzz. These counts move charge from anions to cations, so they compare only between sites with like neighbours, and to about 0.03 electron. A positive imbalance makes Vzz more positive, but uneven p orbitals, which aren't counted, often outweigh it.", "The remaining notes are on the crystal's structure and ground state.", "Learned potentials relaxed some other structures of this formula and put them higher, and DFT didn't calculate them, so one may still be lower.", "The lowest calculated mixture of competing phases rests on the fitted energy of V, with which that metal's compounds are usually off by 0.1 eV for each of its atoms, and seldom by over 0.3. Alloys and other metal-rich compounds of V are left out in r²SCAN+U, and one of them might lower the mixture."]}, "run_times": {"this_property": ["r²SCAN+U single point with electric field gradients (32 atoms, 108 k-points, spin-polarised): 21 s on 16 vCPUs (AMD EPYC).", "r²SCAN+U single point (32 atoms, 108 k-points, spin-polarised): 24 s on 16 vCPUs (AMD EPYC).", "Together these used 12 vCPU-minutes."]}}